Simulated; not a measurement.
{"formula": "CsErS2", "space_group": "R-3m", "property": "band gap under pressure", "method": {"name": "r²SCAN+rVV10, from cells of slightly less and more volume with the shape and atoms relaxed, at 0 K", "program": "our DFT code", "known_error": "In our tests of r²SCAN on nine mostly stiff crystals without moments, the gap's dE/d ln V was on average 1.0 eV from the measured one and its dE/dP 7 meV per GPa, though a soft crystal's error per GPa can be many times that; none of those tests used our PAW files with 4f in the core."}, "notes": ["With 4f held in the core, the band edges are those of the other electrons, and the real crystal may have a 4f level between them.", "The remaining notes are on the crystal's structure and ground state.", "Er is calculated as trivalent, with its 4f electrons held in the core, so their moment and levels are left out. Its PAW file is pslibrary's, regenerated with an added f projector that was set by agreement with VASP.", "The gap in r²SCAN+rVV10 is usually too narrow, but the 4f levels that are left out, above all Pr's and Tb's, can really lie inside a wide gap, and make the real one narrower still."], "values": {"gap_slope_with_pressure_meV_per_GPa": -42.9, "gap_slope_with_log_volume_eV": 2.12, "least_direct_gap_slope_with_log_volume_eV": 1.55, "hydrostatic_bulk_modulus_GPa": 49.5}, "structure": {"cell": {"a": 4.014, "c": 24.019}, "sites": [["Cs", "3a", 0, 0, 0], ["Er", "3b", 0, 0, 0.5], ["S", "6c", 0, 0, 0.2272]], "relaxed_in": "r²SCAN+rVV10", "starting_structure": "a calculated one from the Materials Project"}, "ground_state": {"method": "r²SCAN+rVV10", "program": "our DFT code", "energy_above_hull_meV_per_atom": 0, "band_gap_eV": 2.41, "magnetic_order_without_4f_moments": "none"}, "notes_on_the_results": {"notes": ["With 2% less and more volume (steps of 0.02 in ln V), and the shape and atoms relaxed, the pressure changes by +1.04 and −0.94 GPa, which is a bulk modulus of 49.5 GPa. Each 1% of volume changes a by 0.35% and c by 0.30%.", "The r²SCAN+rVV10 gap changes by −44 meV when squeezed and by +41 meV when stretched, so dE/d ln V is 2.12 eV and dE/dP is −42.9 meV per GPa.", "The least direct gap changes by −33 meV when squeezed and by +29 meV when stretched, so its dE/d ln V is 1.55 eV and its dE/dP is −31.3 meV per GPa."]}, "run_times": {"this_property": ["Our DFT code, r²SCAN+rVV10 relaxation in a fixed cell, 5 runs (4 atoms, 392 k-points): from 8 s (1 step) to 14 s (3 steps) on 4 vCPUs (AMD EPYC), summing to 59 s.", "Our DFT code, r²SCAN+rVV10 single point with band energies, 3 runs (4 atoms, 100 k-points): from 6 s (bands at 46 k-points) to 7 s (bands at 39 k-points) on 4 vCPUs (AMD EPYC), summing to 19 s.", "Together these used 5.2 vCPU-minutes."]}}